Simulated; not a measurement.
{"formula": "Ge4Te3Se", "space_group": "R3m", "property": "lattice thermal conductivity", "of": {"temperature_K": 600}, "method": {"name": "the phonons' Boltzmann equation with three-phonon, four-phonon and isotope scattering, and wave-like tunnelling between branches, on forces from r²SCAN+rVV10", "program": "The DFT code, phono3py 4.13 and FourPhonon 1.3, with our own scripts for the force constants", "known_error": "In our tests near 300 K, some in PBEsol, crystals that were too anharmonic for this method or had imaginary modes came out at 0.3 to 4 times the measured value."}, "notes": ["The conductivity is the ordered model's. Scattering by disorder is left out, so the disordered alloy's may be several times lower, above all where it mixes unlike masses.", "Wavevectors q are in the reciprocal axes of the conventional cell.", "The values leave out spin–orbit coupling.", "The remaining notes are on the crystal's structure and ground state.", "The ground state's two gaps alone don't show whether spin–orbit coupling has inverted the bands."], "caution": "Some of these results are doubtful; see the notes after them.", "structure": {"cell": {"a": 8.236, "c": 10.785}, "sites": [["Ge", "3a", 0, 0, 0], ["Ge", "9b", 0.1575, 0.8425, 0.3335], ["Te", "9b", 0.1664, 0.8336, 0.802], ["Se", "3a", 0, 0, 0.4559]], "relaxed_in": "r²SCAN+rVV10", "starting_structure": "an ordered model of a disordered alloy, made by putting other elements into a structure from the Materials Project or the Crystallography Open Database and relaxing it with the learned potential PET-OMat"}, "values": {"conductivity_W_per_m_K": null}, "ground_state": {"method": "r²SCAN+rVV10", "program": "dft", "energy_above_hull_meV_per_atom": 47, "magnetic_order": "none"}, "notes_on_the_results": {"notes": ["The conductivity isn't settled, since in displacements as large as thermal motion's at 600 K the cubic forces are 33.5% of the harmonic ones, and we trust force constants of the lattice at rest only up to 30%. Its phonons' widths are on average 4.9% of their frequencies. The fitted force constants give no imaginary phonon.", "The solution itself came to 1.19 W/(m K), as a mean over directions. That and the figures below may be far off, and count as no values. In our tests, crystals that were too anharmonic mostly came out at 0.4 to 0.9 times their measured conductivities, but CuI at 4 times. The force constants were fitted to the forces in 170 randomly displaced supercells, with Born charges found by perturbation theory with r²SCAN.", "By direction, the solution came to 1.30 W/(m K) in the plane of a and b, and 0.97 along c.", "The heat capacity is 1.56 MJ/(m³ K). In displacements as large as classical thermal motion's, the cubic forces are 33% of the harmonic ones. The strongest bonds set that figure, which says little of a loosely held atom. Over all the modes, most of which carry little heat, the phonons' widths are on average 4.9% of their frequencies, and would be 3.2% without four-phonon scattering. Four-phonon collisions make 18% of the scattering of those that carry the heat.", "Half of the heat is carried by phonons below 49 cm⁻¹, and nine tenths below 112, in a spectrum that reaches 198. Half is carried by free paths of over 4.4 nm, in modes that hold 4.0% of the heat capacity. Half is carried by phonons that are faster than 1.5 km/s, and half by those that live longer than 2.8 ps. These medians follow whichever modes still carry the heat, so more scattering can raise them.", "By frequency, in steps of 20 cm⁻¹ from zero, the shares of the heat are 10, 29, 21, 17, 12, 3, 3 and 2%, with 3% above 160. By branch, counted from the lowest at each wavevector, the first 6 carry 21, 19, 20, 5, 3 and 2%, and the other 18 together 31%.", "These are the 8 modes with the largest shares of the heat on this mesh of 1,701 wavevectors, each with its number of equivalent wavevectors, its frequency, speed and lifetime, and their joint share: branch 3 at q = (1/9, 0, 0), ×6, 21 cm⁻¹, 4.2 km/s, 11 ps, 2.7%; branch 2 at q = (1/9, 0, 0), ×6, 12 cm⁻¹, 2.6 km/s, 19 ps, 1.8%; branch 3 at q = (0, 1/9, 1/7), ×6, 23 cm⁻¹, 3.3 km/s, 12 ps, 1.5%; branch 1 at q = (1/9, 0, 0), ×6, 12 cm⁻¹, 2.4 km/s, 18 ps, 1.5%; branch 3 at q = (1/9, 0, 1/7), ×6, 29 cm⁻¹, 4.2 km/s, 6.5 ps, 1.3%; branch 1 at q = (0, 1/9, 1/7), ×6, 13 cm⁻¹, 2.8 km/s, 14 ps, 1.2%; branch 2 at q = (1/9, 1/9, 1/7), ×12, 23 cm⁻¹, 3.1 km/s, 6.6 ps, 1.2%; branch 3 at q = (1/9, 1/9, 1/7), ×12, 39 cm⁻¹, 3.8 km/s, 4.4 ps, 1.1%. The modes nearest Γ also stand for the longer waves that the mesh misses, so their shares, and those of the lowest frequencies, depend on the mesh. The four-phonon rates are sampled at random, so the lifetime and share of a mode that is scattered mostly that way can be far off.", "It would be 25% higher without four-phonon scattering, 1% higher with one isotope of each element, and 3% lower by relaxation times, which treat every collision as resisting the flow. Tunnelling between modes gives 17% of it, or 0.21 W/(m K), which is left out of the shares of the heat above. Tunnelling isn't calculated again for any figure in grains, with one isotope or without four-phonon scattering. Our own correction for the longest sound waves, which phono3py's mesh samples poorly, gives 5% of the conductivity. In grains of 100 nm, whose walls scatter every phonon, it is 1.10 W/(m K), or 92% as much.", "At 600 K its phonons are strongly damped. Heat then also shifts their frequencies, which is left out, and can change the value by a third or more.", "A separate calculation of its harmonic spectrum, by frozen waves, found no imaginary mode at its own wavevectors.", "The remaining notes are on the crystal's structure and ground state.", "In r²SCAN+rVV10, a gap as narrow as this crystal's is often half the real one, or less."]}, "run_times": {"this_property": ["Drawing of randomly displaced supercells: 1 s on 4 vCPUs (Intel Xeon).", "r²SCAN+rVV10 single point, 174 runs: from 15 s (24 atoms, 3×3×3 k-mesh) to 93 s (40 atoms, 40 k-points) on 16 vCPUs, summing to 2.3 h.", "r²SCAN DFPT permittivity and Born charges with their ground state (8 atoms, 196 k-points, 2,000-point k-mesh for the density and further k-points of its own for the field's response): 3.4 min on 16 vCPUs (AMD EPYC).", "phono3py and FourPhonon, phonon Boltzmann transport with three-phonon scattering and randomly sampled four-phonon processes, after a fit of force constants to given forces (8 atoms, 1,701 three-phonon q-points): 4.2 min on 16 vCPUs (AMD EPYC).", "Together these used 38 vCPU-hours."]}}